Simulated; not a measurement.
{"formula": "Ca3Ga3TaSi2O14", "space_group": "P321", "property": "the electronic and static permittivities, Born charges and optical vibrations at Γ", "method": {"name": "the dielectric response, starting from the crystal as relaxed in HSE06", "program": "our DFT code", "run_in": "HSE06", "by_quantity": ["birefringence: HSE06, of the electrons alone, at long wavelengths; in size", "refractive index: HSE06, of the electrons alone, at long wavelengths"], "in_general": "Perturbation theory gives the electronic permittivity and, except in most magnets, the Born charges. Where it can't take the ground state's functional, another stands in. Harmonic vibrations give the ions' part. Against measurements, r²SCAN's electronic permittivity was typically 5% off (HSE06's 2%), at worst 31% high or 66% low, and the top frequency 3%. Across 120 crystals, r²SCAN's static permittivity was typically 4% off below 20, and 21% above. Our DFT code gives the electrons' response and force constants. A repeat uses VASP. Our own scripts take slopes where runs give only forces or Berry phases, impose symmetry and sum rules, find the modes, and apply Gonze and Lee's formulas.", "caveats": ["Our DFT code calculated the response to a field and the vibrations at Γ by perturbation theory in HSE06, for the relaxed crystal. The force constants come from a coarser k-mesh than usual, and are corrected by the change that r²SCAN shows between the two. The field's k-mesh was a little too coarse. So the response is corrected by two thirds of the change that r²SCAN shows from that mesh to a converged one, since HSE06's electronic permittivity changed by about that share in our tests."]}, "values": {"electronic_permittivity": 3.13, "static_permittivity": 26.8, "refractive_index": 1.769, "birefringence": 0.057, "lowest_optical_vibration_at_Γ_in_cm⁻¹": 49, "highest_vibration_at_Γ_without_the_longitudinal_shift_in_cm⁻¹": 1007, "highest_vibration_at_Γ_with_the_longitudinal_shift_in_cm⁻¹": 1050}, "structure": {"cell": {"a": 8.132, "c": 4.981}, "sites": [["Ca", "3e", 0.4222, 0, 0], ["Ga", "3f", 0.7436, 0, 0.5], ["Ta", "1a", 0, 0, 0], ["Si", "2d", "1/3", "2/3", 0.5509], ["O", "2d", "1/3", "2/3", 0.2311], ["O", "6g", 0.0861, 0.2244, 0.2353], ["O", "6g", 0.155, 0.6772, 0.6888]], "relaxed_in": "HSE06", "starting_structure": "a measured one from the Crystallography Open Database"}, "notes_on_the_results": {"notes": ["Our DFT code calculated the response to a field and the vibrations at Γ by perturbation theory in HSE06, for the relaxed crystal. The force constants come from a coarser k-mesh than usual, and are corrected by the change that r²SCAN shows between the two. The field's k-mesh was a little too coarse. So the response is corrected by two thirds of the change that r²SCAN shows from that mesh to a converged one, since HSE06's electronic permittivity changed by about that share in our tests. Uncorrected, its mean is 3.11.", "Electronic permittivity ε∞, with the ions held: 3.06 in the plane of a and b and 3.26 along c, with a mean of 3.13. Well below the gap and above the vibrations, the mean gives a refractive index of 1.769, and the birefringence is 0.057, with the higher index for a field along c.", "Born charges in e, as means over directions, with their range over an element's sites: Ca +2.48, Ga +2.97, Ta +5.77, Si +3.09, O −2.18 to −1.81.", "Static permittivity, with the ions free and the cell held: 28.0 in the plane of a and b and 24.4 along c, with a mean of 26.8. Of the 23.6 that the ions add to the mean, 12.4 comes from the vibration at 55 cm⁻¹ (kinetic energy 78% Ca and 16% O) and 4.17 from that at 49 cm⁻¹ (75% O and 18% Ca). The polar vibrations' mean frequency, weighted by what each adds and taken over inverse squares, is 63 cm⁻¹.", "Optical vibrations at Γ, without the longitudinal shift, run from 49 to 1007 cm⁻¹, and number 66. The lowest one's kinetic energy is 75% O and 18% Ca, and the highest one's 57% O and 43% Si. With the field that a long polar wave brings, the highest frequency in any direction is 1050 cm⁻¹."]}, "run_times": {"this_calculation": ["Our DFT code, HSE06 DFPT Γ-point phonons with their ground state (23 atoms, 16 k-points): 16 min on 16 vCPUs (AMD EPYC).", "Our DFT code, r²SCAN DFPT Γ-point phonons with their ground state, 2 runs (23 atoms): 4.0 min (36 k-points) and 4.1 min (16 k-points) on 16 vCPUs (AMD EPYC).", "Our DFT code, HSE06 single point (23 atoms, 9 k-points): 19 s on 16 vCPUs (AMD EPYC).", "Our DFT code, HSE06 DFPT permittivity and Born charges with their ground state (23 atoms, 9 k-points): 2.7 min on 16 vCPUs (AMD EPYC).", "Our DFT code, r²SCAN DFPT permittivity and Born charges with their ground state (23 atoms, 9 k-points): 66 s on 4 vCPUs (Intel Xeon).", "Our DFT code, r²SCAN DFPT permittivity and Born charges with their ground state (23 atoms, 36 k-points, 6×6×6 k-mesh for the field's response in a reduced basis): 2.1 min on 16 vCPUs (AMD EPYC).", "Together these used 7.9 vCPU-hours."]}}